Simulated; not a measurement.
{"layers_of": "CH", "formula": "CH", "series": "Only the coverage changes.", "face": "Ir(211)", "about": "Part of a network of reactions for the thermal atomic layer deposition of Ir on itself. The slab was cut from the crystal at rev-vdW-DF2's lattice (a = 3.859 Å), and is 8.5 Å thick, with its lowest 50% of atoms held. It has (111) terraces three atoms wide, between (100) steps. In rev-vdW-DF2's tests of this slab with Cl, CO and an adatom, a finer k-mesh than the energies' moved an energy of adsorption by up to 0.008 eV (0.4%), a wider cell (where the site was the same) by 0.009 eV (0.5%), and more held layers by 0.02 eV (1.2%), where the percentages are of those energies' mean size.", "method": "Plane-wave PAW DFT in our DFT code. rev-vdW-DF2 made the structures and vibrations, from starts that learned potentials proposed, and r²SCAN+rVV10, optB88-vdW and RPBE are single points on those structures. optB88-vdW is close kin to rev-vdW-DF2, so their agreement shows little. RPBE has no dispersion, so it binds large fragments too weakly, to the slab and to each other. A star marks what is adsorbed. Energies are electronic, with no zero-point energy unless they say so. PET-MAD ran with D3 dispersion. The slab is Ir72, with its lowest 36 atoms held, in a cell of 1.09 nm² by 25 Å, with a dipole correction. Its k-mesh is 2×2 shifted for structures and 3×3 shifted for energies, which are extrapolated from a Gaussian smearing of 0.2 eV. Each energy had a search for lower electronic states. rev-vdW-DF2's also tested for a magnet, and the other methods have spin only where it found one. Each layer is the lowest that was found with every copy whole and touching the slab, and with no atom of the slab over about 1.8 Å from its site. It has to repeat with the cell, so an order that doesn't fit is missed. Copies may not come within bonding distance, of about 1.25 single bonds, except by metal, Si or B atoms, or as bare P. Nothing here tests a layer against breaking up, or against a compound of the film.", "known_errors": ["Against 9 binding energies of H, O and small molecules on Ru, Rh and Ir, derived from measurements, the mean absolute error was 0.33 eV (29% of the mean size) in rev-vdW-DF2, 0.49 (43%) in r²SCAN+rVV10, 0.33 (29%) in optB88-vdW and 0.29 (25%) in RPBE. In rev-vdW-DF2, all of them were too strong. RPBE's error is mostly that of NH₃ and two alkanes, which it binds too weakly or not at all. In rev-vdW-DF2, 7 differences between them of over 0.2 eV (0.61 on average) were 25% off, and 100% had the right sign. So rev-vdW-DF2 missed our pass mark (0.2 eV and 25%, with differences under 50% off and 85% right in sign). Trends between faces are barely tested. No measured case had a halogen, a precursor or a large ligand, or was on Mo or a compound.", "Against the 7 densest layers seen in vacuum on Ru and Rh, the mean absolute error was 0.10 of a layer (17% of the mean size) in rev-vdW-DF2, 0.14 (23%) in r²SCAN+rVV10, 0.10 (17%) in optB88-vdW and 0.08 (14%) in RPBE. Ours end where one more molecule binds by under 30 kT, partly at assumed temperatures, and Cl's and Br's were 56% and 31% too dense in rev-vdW-DF2, though slow sticking may limit the measured ones. Against 2 measured falls of binding with coverage on Ru, the mean absolute error was 0.18 eV (41% of the mean size) in rev-vdW-DF2, 0.15 (34%) in r²SCAN+rVV10, 0.18 (40%) in optB88-vdW and 0.07 (16%) in RPBE. So rev-vdW-DF2 met our pass mark (20% in the layers, and 0.2 eV and 50% in the falls). No measured case was of a large ligand, or on Mo or a compound.", "For 42 random fragments and faces, a search twice as long from another seed differed by 0.010 eV a copy on average over 216 counts (4% of their mean change with coverage), and 0.24 at worst, where no atom of the slab had moved by over 0.8 Å. Where one had, it was 0.037 eV a copy on average over 69 counts (11% of their mean change with coverage), and 0.23 at worst.", "In 54 random cases with no spin in the narrower cells, VASP's r²SCAN+rVV10 gave the changes in a copy's mean energy with coverage within 0.011 eV of this program's on average (2.4% of their mean size), and 0.05 eV at worst."], "search": "At each count the learned potential PET-MAD began 64 to 96 relaxations, of ordered and random arrangements and of changes to the lowest. Another learned potential also ranked the lowest, with short anneals. DFT relaxed up to 4 of each count, and a lower one may exist.", "reaction": "CH4(g) → CH* + 1.5 H2(g)", "how_to_read": "A further copy's energy is the mean for those added since the row before. Structures have z from the clean slab's highest atom. Distances between copies leave out H. Only the last listed copy vibrates, with everything else still, and it needn't be a typical one.", "clean_face_in_rev-vdW-DF2": {"sides_Å": [[10.57, 0.0], [-2.11, 10.35]], "repeats_of_its_smallest_cell": 6, "work_function_eV": 5.53, "highest_atoms_Å": "Ir 5.99 0.87 -2.24; Ir 5.99 9.50 -2.24; Ir 3.88 2.59 -2.25; Ir 8.11 7.77 -2.24; Ir -0.35 6.05 -2.25; Ir 1.77 4.32 -2.24; Ir 0.00 8.63 -1.35; Ir 2.11 6.90 -1.35; Ir 0.00 0.00 -1.35; Ir 4.23 5.18 -1.35; Ir 6.34 3.45 -1.35; Ir 8.45 1.72 -1.35; Ir 2.45 9.48 -0.72; Ir 4.57 7.75 -0.72; Ir 2.45 0.85 -0.72; Ir 6.68 6.03 -0.72; Ir 8.79 4.30 -0.72; Ir 0.34 2.57 -0.72; Ir 4.87 1.65 0.00; Ir 6.98 -0.08 0.00; Ir 2.76 3.38 0.00; Ir 6.98 8.55 0.00; Ir -1.47 6.83 0.00; Ir 0.64 5.10 0.00"}, "layers": [{"copies": 1, "per_nm²": 0.9, "each_further_copy_eV": {"rev-vdW-DF2": 0.45, "r²SCAN+rVV10": 0.45, "optB88-vdW": 0.51, "RPBE": 0.81, "range": "0.36 eV, 65% of their mean size (0.06 eV without RPBE)", "signs": "agree"}, "in_rev-vdW-DF2": {"copies_by_their_bonds": {"C to 3 Ir": 1}, "bonds_to_the_slab_Å": {"C–Ir": "2.00 to 2.04"}, "mean_bader_charge_e": -0.35, "work_function_eV": 5.37, "largest_move_of_a_slab_atom_Å": 0.1, "the_last_copy's_wavenumbers_cm-1": "402 460 616 716 741 2986", "structure_Å": "C 9.52 5.19 0.99; H 9.29 4.91 2.02"}}, {"copies": 4, "per_nm²": 3.7, "each_further_copy_eV": {"rev-vdW-DF2": 0.51, "r²SCAN+rVV10": 0.5, "optB88-vdW": 0.62, "RPBE": 0.95, "range": "0.45 eV, 70% of their mean size (0.12 eV without RPBE)", "signs": "agree"}, "mean_of_all_copies_eV": {"rev-vdW-DF2": 0.5, "r²SCAN+rVV10": 0.49, "optB88-vdW": 0.6, "RPBE": 0.92}, "in_rev-vdW-DF2": {"copies_by_their_bonds": {"C to 4 Ir": 2, "C to 3 Ir": 2}, "bonds_to_the_slab_Å": {"C–Ir": "2.00 to 2.20"}, "to_the_nearest_other_copy_Å": "3.92", "mean_bader_charge_e": -0.38, "work_function_eV": 4.97, "largest_move_of_a_slab_atom_Å": 0.12, "the_last_copy_is_bonded": "C to 3 Ir", "the_last_copy's_wavenumbers_cm-1": "397 456 629 714 737 2995", "structure_Å": "C 6.97 2.11 0.26; H 7.34 2.56 1.19; C 0.63 7.28 0.26; H 1.00 7.74 1.19; C 5.31 8.64 1.01; H 5.09 8.36 2.05; C 1.08 3.46 1.01; H 0.87 3.18 2.05"}}, {"copies": 6, "per_nm²": 5.5, "each_further_copy_eV": {"rev-vdW-DF2": 0.59, "r²SCAN+rVV10": 0.61, "optB88-vdW": 0.67, "RPBE": 1.0, "range": "0.41 eV, 57% of their mean size (0.08 eV without RPBE)", "signs": "agree"}, "mean_of_all_copies_eV": {"rev-vdW-DF2": 0.53, "r²SCAN+rVV10": 0.53, "optB88-vdW": 0.62, "RPBE": 0.94}, "in_rev-vdW-DF2": {"copies_by_their_bonds": {"C to 3 Ir": 4, "C to 4 Ir": 2}, "bonds_to_the_slab_Å": {"C–Ir": "1.99 to 2.19"}, "to_the_nearest_other_copy_Å": "2.85 to 3.91", "mean_bader_charge_e": -0.37, "work_function_eV": 4.71, "largest_move_of_a_slab_atom_Å": 0.13, "the_last_copy_is_bonded": "C to 4 Ir", "the_last_copy's_wavenumbers_cm-1": "350 393 534 836 847 2982", "structure_Å": "C 7.43 6.84 1.03; H 7.17 6.52 2.05; C 0.99 3.47 1.03; H 0.73 3.15 2.05; C 0.67 7.29 0.26; H 1.05 7.76 1.17; C 3.20 1.66 1.03; H 2.94 1.34 2.05; C 5.22 8.64 1.03; H 4.95 8.33 2.05; C 7.01 2.11 0.26; H 7.39 2.58 1.17"}}, {"copies": 8, "per_nm²": 7.3, "each_further_copy_eV": {"rev-vdW-DF2": 0.91, "r²SCAN+rVV10": 0.94, "optB88-vdW": 0.99, "RPBE": 1.37, "range": "0.46 eV, 44% of their mean size (0.08 eV without RPBE)", "signs": "agree"}, "mean_of_all_copies_eV": {"rev-vdW-DF2": 0.62, "r²SCAN+rVV10": 0.63, "optB88-vdW": 0.71, "RPBE": 1.05}, "in_rev-vdW-DF2": {"copies_by_their_bonds": {"C to 3 Ir": 6, "C to 4 Ir": 2}, "bonds_to_the_slab_Å": {"C–Ir": "1.98 to 2.22"}, "to_the_nearest_other_copy_Å": "2.83 to 3.82", "mean_bader_charge_e": -0.35, "work_function_eV": 4.5, "largest_move_of_a_slab_atom_Å": 0.29, "the_last_copy_is_bonded": "C to 3 Ir", "the_last_copy's_wavenumbers_cm-1": "447 470 658 785 818 3019", "structure_Å": "C 2.79 5.56 0.28; H 3.18 6.05 1.18; C 3.29 1.87 1.15; H 3.10 1.63 2.21; C 0.75 9.33 0.37; H 0.58 9.01 1.41; C 5.20 8.69 1.06; H 4.90 8.36 2.07; C 9.59 5.10 1.06; H 9.32 4.75 2.07; C 7.00 2.12 0.28; H 7.40 2.60 1.18; C 7.36 6.85 1.09; H 7.07 6.51 2.10; C 0.53 0.88 0.37; H 0.26 0.65 1.41"}}, {"copies": 10, "per_nm²": 9.1, "each_further_copy_eV": {"rev-vdW-DF2": 1.24, "r²SCAN+rVV10": 1.29, "optB88-vdW": 1.28, "RPBE": 1.67, "range": "0.43 eV, 31% of their mean size (0.05 eV without RPBE)", "signs": "agree"}, "mean_of_all_copies_eV": {"rev-vdW-DF2": 0.75, "r²SCAN+rVV10": 0.76, "optB88-vdW": 0.83, "RPBE": 1.17}, "in_rev-vdW-DF2": {"copies_by_their_bonds": {"C to 3 Ir": 8, "C to 2 Ir": 1, "C to 4 Ir": 1}, "bonds_to_the_slab_Å": {"C–Ir": "1.92 to 2.24"}, "to_the_nearest_other_copy_Å": "2.66 to 3.79", "mean_bader_charge_e": -0.32, "work_function_eV": 4.2, "largest_move_of_a_slab_atom_Å": 0.26, "the_last_copy_is_bonded": "C to 3 Ir", "the_last_copy's_wavenumbers_cm-1": "476 518 670 829 871 3021", "structure_Å": "C 3.12 10.34 1.11; H 2.85 9.96 2.11; C 4.80 5.99 0.37; H 4.57 5.72 1.41; C 7.02 4.20 0.35; H 6.83 3.88 1.38; C 1.10 3.62 1.20; H 0.82 3.35 2.22; C 3.93 2.67 1.57; H 3.88 2.61 2.67; C 0.68 7.28 0.30; H 1.09 7.79 1.18; C 5.31 8.66 1.15; H 5.05 8.32 2.16; C 0.76 0.69 0.36; H 0.57 0.39 1.39; C 7.57 6.97 1.18; H 7.34 6.65 2.21; C 9.08 2.52 0.36; H 8.81 2.27 1.40"}}, {"copies": 12, "per_nm²": 11.0, "each_further_copy_eV": {"rev-vdW-DF2": 1.44, "r²SCAN+rVV10": 1.51, "optB88-vdW": 1.47, "RPBE": 1.87, "range": "0.43 eV, 27% of their mean size (0.07 eV without RPBE)", "signs": "agree"}, "mean_of_all_copies_eV": {"rev-vdW-DF2": 0.86, "r²SCAN+rVV10": 0.89, "optB88-vdW": 0.93, "RPBE": 1.29}, "in_rev-vdW-DF2": {"copies_by_their_bonds": {"C to 3 Ir": 9, "C to 2 Ir": 3}, "bonds_to_the_slab_Å": {"C–Ir": "1.92 to 2.13"}, "to_the_nearest_other_copy_Å": "2.67 to 3.02", "mean_bader_charge_e": -0.3, "work_function_eV": 3.88, "largest_move_of_a_slab_atom_Å": 0.24, "the_last_copy_is_bonded": "C to 3 Ir", "the_last_copy's_wavenumbers_cm-1": "492 530 673 832 878 3033", "structure_Å": "C 6.14 9.68 1.57; H 6.17 9.72 2.67; C 4.03 2.77 1.57; H 4.06 2.81 2.67; C -0.20 6.23 1.57; H -0.16 6.27 2.67; C 9.08 2.55 0.33; H 8.83 2.29 1.36; C 4.86 6.00 0.33; H 4.60 5.74 1.36; C 0.68 0.78 0.33; H 0.48 0.48 1.36; C 1.13 3.55 1.21; H 0.86 3.21 2.22; C 7.47 7.00 1.21; H 7.20 6.66 2.22; C 0.63 9.45 0.33; H 0.37 9.19 1.36; C 3.25 10.45 1.21; H 2.97 10.11 2.22; C 2.79 7.68 0.33; H 2.59 7.38 1.36; C 7.02 4.23 0.33; H 6.82 3.93 1.36"}}, {"copies": 14, "per_nm²": 12.8, "each_further_copy_eV": {"rev-vdW-DF2": 1.98, "r²SCAN+rVV10": 2.1, "optB88-vdW": 1.99, "RPBE": 2.42, "range": "0.44 eV, 21% of their mean size (0.12 eV without RPBE)", "signs": "agree"}, "mean_of_all_copies_eV": {"rev-vdW-DF2": 1.02, "r²SCAN+rVV10": 1.06, "optB88-vdW": 1.09, "RPBE": 1.45}, "in_rev-vdW-DF2": {"copies_by_their_bonds": {"C to 3 Ir": 8, "C to 2 Ir": 4, "C to 4 Ir": 2}, "bonds_to_the_slab_Å": {"C–Ir": "1.90 to 2.29"}, "to_the_nearest_other_copy_Å": "2.76 to 2.89", "mean_bader_charge_e": -0.31, "work_function_eV": 3.68, "largest_move_of_a_slab_atom_Å": 0.56, "the_last_copy_is_bonded": "C to 2 Ir", "the_last_copy's_wavenumbers_cm-1": "141 580 737 742 918 2959", "structure_Å": "C 0.02 6.60 1.65; H 0.31 7.00 2.63; C 9.29 0.47 0.23; H 9.61 0.96 1.16; C 5.28 8.61 1.19; H 5.01 8.30 2.21; C 7.90 5.42 0.86; H 7.63 5.07 1.87; C 1.62 1.92 0.86; H 1.32 1.59 1.87; C 4.99 5.88 0.32; H 4.82 5.64 1.38; C 2.75 7.68 0.33; H 2.57 7.47 1.39; C -0.49 3.72 0.87; H -0.78 3.36 1.87; C 7.05 2.29 0.23; H 7.47 2.70 1.16; C 3.15 10.35 1.19; H 2.90 10.02 2.21; C 2.24 4.79 1.64; H 2.57 5.16 2.63; C 4.38 2.92 1.62; H 4.69 3.23 2.63; C 0.54 9.52 0.32; H 0.33 9.30 1.38; C 8.32 8.32 1.62; H 8.56 8.68 2.63"}}, {"copies": 15, "per_nm²": 13.7, "each_further_copy_eV": {"rev-vdW-DF2": 2.94, "r²SCAN+rVV10": 3.02, "optB88-vdW": 3.15, "RPBE": 3.8, "range": "0.86 eV, 27% of their mean size (0.21 eV without RPBE)", "signs": "agree"}, "mean_of_all_copies_eV": {"rev-vdW-DF2": 1.15, "r²SCAN+rVV10": 1.19, "optB88-vdW": 1.22, "RPBE": 1.61}, "in_rev-vdW-DF2": {"copies_by_their_bonds": {"C to 3 Ir": 12, "C to 2 Ir": 3}, "bonds_to_the_slab_Å": {"C–Ir": "1.91 to 2.14"}, "to_the_nearest_other_copy_Å": "2.54 to 2.92", "mean_bader_charge_e": -0.3, "work_function_eV": 3.74, "largest_move_of_a_slab_atom_Å": 0.56, "the_last_copy_is_bonded": "C to 3 Ir", "the_last_copy's_wavenumbers_cm-1": "361 433 704 829 899 3009", "structure_Å": "C 6.54 1.24 1.62; H 6.86 1.56 2.63; C 5.21 8.61 1.19; H 4.92 8.28 2.20; C 7.31 6.79 1.21; H 7.00 6.41 2.19; C 6.98 4.14 0.30; H 6.86 3.92 1.36; C 0.27 7.41 0.64; H 0.63 7.93 1.54; C 9.51 5.10 1.19; H 9.24 4.76 2.20; C 3.85 0.23 0.92; H 3.58 -0.15 1.91; C 4.78 5.94 0.30; H 4.58 5.78 1.36; C 2.02 4.93 1.62; H 2.27 5.31 2.63; C 4.32 3.13 1.62; H 4.64 3.53 2.60; C 2.75 7.83 0.28; H 2.58 7.56 1.33; C 9.24 2.54 0.28; H 9.00 2.32 1.33; C -0.79 9.82 0.19; H -0.98 9.59 1.24; C 1.57 2.09 0.92; H 1.25 1.75 1.91; C 7.21 10.38 0.64; H 7.65 10.83 1.54"}}, {"copies": 16, "per_nm²": 14.6, "each_further_copy_eV": {"rev-vdW-DF2": 2.49, "r²SCAN+rVV10": 2.6, "optB88-vdW": 2.54, "RPBE": 2.96, "range": "0.47 eV, 18% of their mean size (0.11 eV without RPBE)", "signs": "agree"}, "mean_of_all_copies_eV": {"rev-vdW-DF2": 1.23, "r²SCAN+rVV10": 1.28, "optB88-vdW": 1.31, "RPBE": 1.69}, "in_rev-vdW-DF2": {"copies_by_their_bonds": {"C to 3 Ir": 10, "C to 2 Ir": 4, "C to 4 Ir": 2}, "bonds_to_the_slab_Å": {"C–Ir": "1.91 to 2.21"}, "to_the_nearest_other_copy_Å": "2.64 to 2.89", "mean_bader_charge_e": -0.31, "work_function_eV": 3.63, "largest_move_of_a_slab_atom_Å": 0.7, "the_last_copy_is_bonded": "C to 2 Ir", "the_last_copy's_wavenumbers_cm-1": "194 562 706 722 906 2933", "structure_Å": "C 1.59 1.96 0.88; H 1.28 1.61 1.87; C -0.45 3.69 0.90; H -0.69 3.32 1.90; C 1.33 8.10 0.02; H 1.20 7.94 1.09; C 5.83 7.12 0.88; H 5.55 6.76 1.87; C 3.71 8.81 0.91; H 3.35 8.39 1.86; C 3.66 0.22 0.91; H 3.32 -0.22 1.86; C 6.23 1.16 1.94; H 6.40 1.37 3.01; C 9.78 1.12 0.10; H 9.73 0.97 1.18; C 7.94 5.48 0.90; H 7.62 5.16 1.90; C 7.63 2.87 0.16; H 7.54 2.76 1.23; C -1.42 9.01 0.35; H -0.99 9.53 1.22; C 6.39 9.70 1.78; H 6.66 9.86 2.84; C 5.48 4.63 0.10; H 5.35 4.55 1.18; C -0.04 6.42 1.57; H 0.18 6.70 2.62; C 2.77 5.59 0.35; H 3.20 6.11 1.22; C 3.99 3.03 1.78; H 4.10 3.33 2.84"}}, {"copies": 18, "per_nm²": 16.4, "each_further_copy_eV": {"rev-vdW-DF2": 2.66, "r²SCAN+rVV10": 2.77, "optB88-vdW": 2.68, "RPBE": 3.11, "range": "0.45 eV, 16% of their mean size (0.11 eV without RPBE)", "signs": "agree"}, "mean_of_all_copies_eV": {"rev-vdW-DF2": 1.39, "r²SCAN+rVV10": 1.44, "optB88-vdW": 1.46, "RPBE": 1.85}, "in_rev-vdW-DF2": {"copies_by_their_bonds": {"C to 3 Ir": 12, "C to 2 Ir": 6}, "bonds_to_the_slab_Å": {"C–Ir": "1.90 to 2.01"}, "to_the_nearest_other_copy_Å": "2.66 to 2.73", "mean_bader_charge_e": -0.29, "work_function_eV": 3.18, "largest_move_of_a_slab_atom_Å": 0.61, "the_last_copy_is_bonded": "C to 2 Ir", "the_last_copy's_wavenumbers_cm-1": "221 626 746 763 971 2954", "structure_Å": "C 6.28 9.85 1.84; H 6.48 10.08 2.90; C 3.72 0.24 0.89; H 3.40 -0.16 1.87; C 3.72 8.87 0.89; H 3.40 8.47 1.87; C 5.54 4.62 0.09; H 5.45 4.52 1.17; C 9.76 1.17 0.09; H 9.68 1.07 1.17; C 7.95 5.42 0.89; H 7.62 5.02 1.87; C -0.50 3.69 0.89; H -0.83 3.29 1.87; C 1.61 1.97 0.89; H 1.28 1.57 1.87; C 5.84 7.14 0.89; H 5.51 6.75 1.87; C 1.31 8.08 0.09; H 1.22 7.97 1.17; C 2.06 4.67 1.85; H 2.25 4.91 2.91; C 8.40 8.12 1.84; H 8.59 8.36 2.90; C 3.42 6.35 0.09; H 3.34 6.25 1.17; C -0.80 9.80 0.09; H -0.89 9.70 1.17; C -0.06 6.40 1.84; H 0.14 6.63 2.90; C 7.65 2.90 0.09; H 7.57 2.79 1.17; C 4.17 2.95 1.84; H 4.36 3.18 2.90; C 6.28 1.22 1.84; H 6.48 1.46 2.90"}}], "denser_layers": "With 19 copies PET-MAD's relaxations left no such layer: two copies came within bonding distance (32 starts). DFT didn't try that count. So the last row is where the search ended, and a real layer may saturate before or after it.", "unevenness": "In rev-vdW-DF2 these counts lie above patches of a thinner and a denser layer: 15 (0.26 eV a cell). Either the copies gather into islands, or the cell or the search missed a lower arrangement.", "whether_the_methods_agree_on_further_copies": {"margin_eV": 0.05, "on_each_member's_sign": {"agree": 10, "disagree": 0}, "on_each_pair's_order": {"agree": 43, "disagree": 0, "too_close_to_tell": 2}}, "run_times": ["a search for a fragment's layers with the learned potential PET-MAD (120 atoms): 2,578 s on 16 vCPUs (AMD EPYC).", "anneals by molecular dynamics, and relaxations with a learned potential, and not DFT, 10 runs (74 to 108 atoms): 90 to 152 s each on one shared H100.", "relaxations with a learned potential, and not DFT, 10 runs (74 to 108 atoms): 1 to 2 s each on one shared H100.", "rev-vdW-DF2 relaxation of a slab in our DFT code, 40 runs (72 to 108 atoms): 37 to 195 s each on 16 vCPUs (AMD EPYC, Intel Xeon).", "rev-vdW-DF2 single point on a slab in our DFT code, with a search for lower electronic states, 12 runs (72 to 108 atoms): 23 to 595 s each on 16 vCPUs (AMD EPYC).", "r²SCAN+rVV10 single point on a slab in our DFT code, with a search for lower electronic states, 11 runs (72 to 108 atoms): 120 to 358 s each on 16 vCPUs (AMD EPYC, Intel Xeon).", "optB88-vdW single point on a slab in our DFT code, with a search for lower electronic states, 11 runs (72 to 108 atoms): 48 to 119 s each on 16 vCPUs (AMD EPYC, Intel Xeon).", "RPBE single point on a slab in our DFT code, with a search for lower electronic states, 11 runs (72 to 108 atoms): 37 to 105 s each on 16 vCPUs (AMD EPYC, Intel Xeon).", "rev-vdW-DF2 force constants of an adsorbate by finite differences in our DFT code, 10 runs (74 to 108 atoms): 312 to 681 s each on 16 vCPUs (AMD EPYC, Intel Xeon)."]}